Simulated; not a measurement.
{"formula": "Ba2SiSe3S", "space_group": "P2_1/m", "property": "electronic permittivity and Born charges", "method": {"name": "HSE06 perturbation theory, with the ions held, on the structure from r²SCAN+rVV10", "program": "dft", "known_error": "In our tests of HSE06 on 19 crystals without moments, the electronic permittivity was typically 2% from the measured one, and at worst 35% too low."}, "notes": ["The indices and the reflectance, at normal incidence, hold well below the gap and above the vibrations, and the polarisability is by Clausius and Mossotti's relation. A single permittivity is a mean over directions, and the single index and the reflectance follow from the mean electronic permittivity. The principal indices are listed lowest first, and the birefringence is their spread.", "Tensors have x along a and y in the plane of a and b, and a Born tensor is that of the atom at its site's listed position, with a row for each direction of the field. An element's sites are numbered in the structure's order.", "The structure's stability wasn't tested in HSE06.", "The remaining notes are on the crystal's structure and ground state.", "The gap in r²SCAN+rVV10 is typically 20 to 30% too narrow, by our tests."], "caution": "Some of these results are doubtful; see the notes after them.", "structure": {"cell": {"a": 6.8, "b": 7.019, "c": 9.12, "beta": 109.69}, "sites": [["Ba", "2e", 0.1975, 0.25, 0.4131], ["Ba", "2e", 0.2879, 0.25, 0.9593], ["Si", "2e", 0.6997, 0.25, 0.791], ["Se", "2e", 0.9063, 0.25, 0.6395], ["Se", "4f", 0.4849, 0.505, 0.7239], ["S", "2e", 0.8578, 0.25, 0.036]], "relaxed_in": "r²SCAN+rVV10", "starting_structure": "a calculated one, made by putting other elements into a structure from the Materials Project or the Crystallography Open Database and relaxing it with the learned potential PET-OMat"}, "values": {"electronic_permittivity": 4.9, "refractive_index": 2.21, "principal_refractive_indices": [2.18, 2.228, 2.232], "birefringence": 0.052, "reflectance_below_the_gap": 0.143, "electronic_polarisability_Å3_per_formula_unit": 27.6, "electronic_permittivity_tensor": [[4.84, 0, -0.11], [0, 4.98, 0], [-0.11, 0, 4.87]], "born_charges_e": [{"site": "Ba1", "mean": 2.88, "tensor": [[2.67, 0, 0.01], [0, 2.8, 0], [-0.17, 0, 3.18]]}, {"site": "Ba2", "mean": 2.52, "tensor": [[2.74, 0, -0.22], [0, 2.37, 0], [-0.02, 0, 2.44]]}, {"site": "Si", "mean": 2.38, "tensor": [[2.41, 0, -0.25], [0, 2.25, 0], [-0.19, 0, 2.48]]}, {"site": "Se1", "mean": -2.03, "tensor": [[-2.51, 0, 0.73], [0, -1.64, 0], [0.65, 0, -1.94]]}, {"site": "Se2", "mean": -1.83, "tensor": [[-1.73, 0.08, 0.01], [0.06, -2.12, 0.06], [0.07, -0.02, -1.65]]}, {"site": "S", "mean": -2.09, "tensor": [[-1.86, 0, -0.29], [0, -1.54, 0], [-0.41, 0, -2.86]]}]}, "ground_state": {"method": "r²SCAN+rVV10", "program": "dft", "energy_above_hull_meV_per_atom": 27, "magnetic_order": "none"}, "notes_on_the_results": {"notes": ["Those differ slightly, which adds to the error of any difference between the runs, and can by itself fail a check.", "The field's k-mesh was a little too coarse. So HSE06's response is corrected by two thirds of the change that r²SCAN shows from that mesh to a converged one, since HSE06's electronic permittivity changed by about that share in our tests. Uncorrected, the mean electronic permittivity is 4.81."]}, "run_times": {"this_property": ["HSE06 single point (14 atoms, 12 k-points): 16 s on 16 vCPUs (AMD EPYC).", "HSE06 DFPT permittivity and Born charges with their ground state (14 atoms, 12 k-points): 7.4 min on 32 vCPUs (AMD EPYC).", "r²SCAN DFPT permittivity and Born charges with their ground state (14 atoms, 12 k-points): 85 s on 16 vCPUs (Intel Xeon).", "r²SCAN DFPT permittivity and Born charges with their ground state (14 atoms, 36 k-points, further k-points of its own for the field's response): 57 s on 16 vCPUs (Intel Xeon).", "Together these used 4.7 vCPU-hours."]}}